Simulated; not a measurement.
{"formula": "Y3Au2Zn2Si4", "space_group": "Immm", "property": "Bader charges", "method": {"name": "r²SCAN, with Bader's analysis of the density", "program": "our DFT code", "known_error": "In our tests on over 100 crystals, our DFT code's and VASP's mean charges of an element differed by 0.01 e in the median, and by about 0.3 e at most, in perchlorates, where our DFT code's match a calculation with all the electrons."}, "notes": ["Sites are numbered by element in the order of the structure's list, and are given only where an element's atoms differ by 0.05 e or more.", "A Bader charge is not an oxidation state: in a salt it's usually smaller, and in an alloy it also counts how the atoms share the space.", "Our own script averages the atoms' charges, and gives any maximum of the density on a bond between two like atoms of a non-metal or metalloid to those atoms.", "Electrons between the atoms, as in an electride, count as an atom's unless the density has a maximum there.", "The values leave out spin–orbit coupling."], "structure": {"cell": {"a": 4.046, "b": 4.178, "c": 24.838}, "sites": [["Y", "2a", 0, 0, 0], ["Y", "4j", 0.5, 0, 0.3539], ["Au", "4j", 0.5, 0, 0.0951], ["Zn", "4i", 0, 0, 0.2509], ["Si", "4i", 0, 0, 0.4531], ["Si", "4j", 0.5, 0, 0.1918]], "relaxed_in": "r²SCAN", "starting_structure": "a calculated one from the Open Quantum Materials Database"}, "values": {"mean_charges_e": {"Y": 1.77, "Au": -1.82, "Zn": -0.02, "Si": -0.4}, "charges_of_unlike_sites_e": {"Si1": -0.24, "Si2": -0.56}, "mean_basin_volumes_Å3": {"Y": 15.6, "Au": 27.5, "Zn": 15.3, "Si": 19.4}}, "ground_state": {"method": "r²SCAN", "program": "our DFT code", "energy_above_hull_meV_per_atom": 7, "magnetic_order": "none"}, "run_times": {"this_property": ["Our DFT code, r²SCAN single point with Bader charges (11 atoms, 384 k-points): 24 s on 4 vCPUs (AMD EPYC)."]}}